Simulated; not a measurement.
{"formula": "C13H12AgN3S2", "space_group": "P-1", "property": "band gap", "method": {"name": "HSE06, without phonons or spin–orbit coupling, but for the values that name the coupling", "program": "dft", "known_error": "In our tests on 80 compounds of Cu or Ag, HSE06 missed the measured gap by 0.35 eV on average, and was usually too narrow."}, "notes": ["HSE06's band edges were sought on its k-mesh, at points where the ground state's bands lie at or near their edges, and where its own levels pointed to a narrower gap. So a place that symmetry doesn't fix is usually taken from those bands, and is only rough.", "Coordinates of k are in the reciprocal axes of the conventional cell."], "caution": "The crystal's structure or ground state is in some doubt; see the notes after the results.", "values": {"band_gap_eV": 3.48, "gap_type": "indirect", "valence_top_at": "zone-boundary point k = (0.5, 0.5, 0.5)", "conduction_bottom_at": "zone-boundary point k = (0, 0, 0.5)", "least_direct_gap_eV": 3.6, "least_direct_gap_at": "near k = (0.07, 0.07, −0.28)", "band_gap_with_spin_orbit_eV": 3.47}, "structure": {"cell": {"a": 7.679, "b": 8.263, "c": 11.807, "alpha": 81.99, "beta": 75.19, "gamma": 65.49}, "sites": [["Ag", "2i", 0.2287, 0.3313, 0.2231], ["C", "2i", 0.0592, 0.2886, 0.8894], ["C", "2i", 0.081, 0.7429, 0.5637], ["C", "2i", 0.0567, 0.7849, 0.8792], ["C", "2i", 0.1018, 0.7581, 0.0755], ["C", "2i", 0.1536, 0.2969, 0.9725], ["C", "2i", 0.1572, 0.4427, 0.5756], ["C", "2i", 0.1593, 0.7967, 0.9566], ["C", "2i", 0.2114, 0.7612, 0.1627], ["C", "2i", 0.2232, 0.7277, 0.4613], ["C", "2i", 0.302, 0.4152, 0.4739], ["C", "2i", 0.3353, 0.5611, 0.4138], ["C", "2i", 0.3691, 0.993, 0.6883], ["C", "2i", 0.4863, 0.5401, 0.3022], ["N", "2i", 0.0466, 0.6038, 0.6206], ["N", "2i", 0.0962, 0.263, 0.0869], ["N", "2i", 0.2423, 0.9984, 0.6475], ["H", "2i", -0.008, 0.8716, 0.6018], ["H", "2i", 0.1141, 0.7969, 0.249], ["H", "2i", 0.1126, 0.3169, 0.798], ["H", "2i", 0.127, 0.3306, 0.6211], ["H", "2i", 0.0972, 0.8173, 0.7866], ["H", "2i", 0.2495, 0.844, 0.4211], ["H", "2i", 0.2856, 0.8522, 0.1339], ["H", "2i", 0.279, 0.3339, 0.9472], ["H", "2i", 0.2809, 0.8381, 0.9242], ["H", "2i", 0.3876, 0.2813, 0.4429], ["H", "2i", 0.3897, 0.5883, 0.698], ["H", "2i", 0.5384, 0.6474, 0.2871], ["S", "2i", 0.4001, 0.5358, 0.1719], ["S", "2i", 0.4586, 1.0075, 0.2523]], "relaxed_in": "r²SCAN+rVV10", "starting_structure": "a measured one from the Crystallography Open Database"}, "ground_state": {"method": "r²SCAN+rVV10", "program": "dft", "energy_above_hull_meV_per_atom": 231, "band_gap_eV": 2.54, "magnetic_order": "none"}, "notes_on_the_results": {"notes": ["The gap with spin–orbit coupling is HSE06's, less the 0.01 eV that the coupling takes from the gap in r²SCAN on this structure.", "The remaining notes are on the crystal's structure and ground state.", "The crystal's relaxation moved far from the starting structure.", "Its volume ends 9% smaller than in the measured structure from which it began. The calculation leaves out thermal and zero-point expansion."]}, "run_times": {"this_property": ["HSE06 single point with band energies (62 atoms, 18 k-points, bands at 7 k-points): 69 s on 32 vCPUs (AMD EPYC).", "r²SCAN single point, 2 runs (62 atoms): 10 s (18 k-points) and 26 s (75 k-points) on 16 vCPUs (AMD EPYC).", "r²SCAN single point with band energies, 3 runs (62 atoms, 18 k-points): from 12 s (bands at 15 k-points) to 41 s (bands at 96 k-points) on 16 vCPUs (AMD EPYC), summing to 81 s.", "r²SCAN+SOC single point with band energies (62 atoms, 18 k-points, with a search for the band edges over many further k-points): 36 s on 16 vCPUs (AMD EPYC).", "Together these used 78 vCPU-minutes.", "Of these, the runs added for a study of the band edges with spin–orbit coupling (methods run: r²SCAN, r²SCAN+SOC) used 41 vCPU-minutes.", "A calculation may also rest on runs that weren't added for it."]}}